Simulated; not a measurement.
{"formula": "CdBrCl", "space_group": "R3m", "property": "orbital make-up of the electronic states", "method": {"name": "r²SCAN+rVV10, with Löwdin's projections of the states", "program": "our DFT code", "known_error": "In our tests on 61 crystals, our DFT code and VASP agreed within 0.05 eV on a centre and 1 point on a share nine times in ten, but another choice of orbitals often changes a share by 10 to 60% of itself, and typically moves a centre by 0.1 eV, or by 0.3 for an early metal's d and 0.7 for a metal's p."}, "notes": ["Our DFT code projects the states on free atoms' orbitals, made orthogonal by Löwdin's method, and our own script averages over energy, so counts and shares are approximate.", "A shell's centre is the mean energy of the middle 80% of its filled states, over all its element's atoms, and its marks are the means around their 10% and 90% points. Its count includes its share of the bonds, so a formally empty shell has one too.", "In our tests against measurement (in arXiv:1505.05245 and arXiv:2007.11150), r²SCAN put the d states of Zn and Cd 1.6 to 3.2 eV too high.", "Energies are from the valence-band top, and states are counted down to −17 eV. A shell may have gaps between its marks, so its centre is a mean and needn't be a level. Weight in a distant band can pull a mark far out, and the centre too.", "The shares of the highest filled and the lowest empty state are means over any states that are degenerate with them. Those within 0.3 eV can differ, since a flatter band nearby can outweigh that state.", "These states are calculated without spin–orbit coupling, which would split Br 4p.", "The remaining notes are on the crystal's structure and ground state.", "The gap of a halide in r²SCAN+rVV10 is typically 25 to 35% too narrow, by our tests."], "caution": "Some of these results are doubtful; see the notes after them.", "structure": {"cell": {"a": 3.91, "c": 18.154}, "sites": [["Cd", "3a", 0, 0, 0], ["Br", "3a", 0, 0, 0.2456], ["Cl", "3a", 0, 0, 0.7441]], "relaxed_in": "r²SCAN+rVV10", "starting_structure": "a calculated one from the Alexandria database"}, "values": {"filled_shells": {"Cd 4d": {"electrons_per_atom": 10.0, "centre_eV": -6.88, "lower_mark_eV": -7.1, "upper_mark_eV": -6.5}, "Br 4p": {"electrons_per_atom": 5.6, "centre_eV": -1.27, "lower_mark_eV": -3.3, "upper_mark_eV": -0.2}, "Cl 3p": {"electrons_per_atom": 5.7, "centre_eV": -1.92, "lower_mark_eV": -3.7, "upper_mark_eV": -0.5}}, "shares_within_0.3_eV_of_the_valence_band_top_percent": {"Br 4p": 74, "Cl 3p": 22, "Cd 4d": 4, "the rest": 1}, "shares_within_0.3_eV_of_the_conduction_band_bottom_percent": {"Br 4p": 12, "Cl 3p": 8, "the rest": 80}, "shares_of_the_highest_filled_state_percent": {"Br 4p": 88, "Cl 3p": 7, "Cd 4d": 4, "the rest": 1}, "shares_of_the_lowest_empty_state_percent": {"Br 4p": 11, "Cl 3p": 7, "the rest": 82}}, "ground_state": {"method": "r²SCAN+rVV10", "program": "our DFT code", "energy_above_hull_meV_per_atom": 6, "magnetic_order": "none"}, "notes_on_the_results": {"notes": ["The rest of the states lies in shells that aren't named, such as most elements' outer s, or in no orbital, as between the atoms. At the conduction-band bottom it is so large that the named shells are a poor description. Most metals' empty p shells aren't projected on, so their neighbours' counts and shares take in part of that weight."]}, "run_times": {"this_property": ["Our DFT code, r²SCAN+rVV10 single point with density of states (3 atoms, 8×8×8 k-mesh, 17×17×17 k-mesh for the density of states): 28 s on 4 vCPUs (Intel Xeon)."]}}